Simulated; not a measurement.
{"material": "amorphous La₅₃Si₄₇ oxynitride with 18% N", "family": "amorphous high-κ oxides", "design": {"base": "La", "second": "Si", "second_percent": 47, "third": null, "third_percent": 0, "fourth": null, "fourth_percent": 0, "nitrogen": 18}, "nominal_atomic_percent": {"La": 20.45, "N": 11.05, "O": 50.36, "Si": 18.13}, "method": "One cell of this glass, which learned potentials quenched from the melt and DFT then relaxed. One cell's values scatter about the glass's. Springs kept the hot anions from pairing. So fast a quench leaves more disorder than a real glass has, and the composition may really crystallise or unmix. VASP then calculated the cells in r²SCAN+rVV10 at one k-point, without spin. A cell counts as relaxed if no force is over 0.15 eV/Å. A learned potential proposes how the ions follow a strain or a field, and directions in which it slides are pinned. That can leave one cell's modulus a fifth too high. The moduli are Voigt's averages, an upper bound. Neighbours are counted within 1.32 times the cation's usual distance to its three nearest anions, and their means are over the cations. The mean bond length averages each kind of bond's median. The formation energy is from the elements' crystals and molecules, whose runs had their own cutoff and k-meshes, with no correction. The electrons' responses are plain r²SCAN's. The spectrum is of independent electrons on a finer mesh, with the empty bands raised by HSE06's shift. Tauc's line is fitted where α is 30,000 to 200,000 per cm, and no gap is given where it ends well below the cells' lowest transitions. The index is at 633 nm, from ε∞ in a finite field, with that spectrum's dispersion.", "check_against_measurements": {"summary": "Against measurements on dense films and bulk glasses of oxides and oxynitrides, this method's mean error, and its root-mean-square error in a change, were: density 1% low and 5% (45 cases); Young's modulus 18% low and 21% (29 cases); index 1% high and 3% (34 cases); dielectric constant κ 3% low and 37% (76 cases); Tauc gap 13% low and 23% (31 cases, and 1 with no value). Over amorphous materials of all sorts, they were 1% high and 2% for 50 bond lengths, and 1% high and 13% for 53 coordination numbers. No formation energy or thermal conductivity was compared.", "properties": {"density": {"bar": "met", "least_change_taken_as_resolved": "12%"}, "Young's modulus": {"bar": "missed, with an error in a change of 21% (23% among films), against a bar of 11% and 64% for predicting no change", "least_change_taken_as_resolved": "26%"}, "refractive index": {"bar": "missed, with an error in a change of 4.1% among films, against a bar of 3.5% and 19% for predicting no change", "least_change_taken_as_resolved": "7%"}, "dielectric constant κ": {"bar": "missed, with an error in a change of 37% (45% among films), against a bar of 15% and 90% for predicting no change", "least_change_taken_as_resolved": "57%"}, "Tauc gap": {"bar": "missed, with an error in a change of 23%, against a bar of 9% and 39% for predicting no change", "least_change_taken_as_resolved": "26%"}, "mean bond length": {"bar": "missed, with an error in a change of 2.7% among films, against a bar of 2% and 22% for predicting no change", "least_change_taken_as_resolved": "4%"}, "mean coordination number": {"bar": "missed, with an error in a change of 13% (15% among films), against a bar of 10% and 69% for predicting no change", "least_change_taken_as_resolved": "17%"}}}, "atoms_in_the_cell": {"La": 19, "N": 11, "O": 48, "Si": 18}, "density_g_per_cm3": 4.938, "youngs_modulus_gpa": 73.502, "mean_coordination": 5.784, "mean_bond_length_angstrom": 2.241, "formation_energy_ev_per_atom": -3.071, "bulk_modulus_gpa": 89.869, "shear_modulus_gpa": 26.95, "failures": [], "structure_from_the_learned_potential": {"cubic_cell_side_angstrom": 11.144, "positions_angstrom": {"La": [[2.326, 6.994, 8.843], [8.44, 5.111, 9.669], [5.897, 8.961, 9.733], [8.189, 10.589, 1.206], [8.779, 2.927, 6.303], [0.471, 9.113, 3.094], [8.222, 9.915, 4.88], [3.497, 0.455, 4.189], [10.999, 1.42, 10.045], [3.079, 2.299, 7.627], [2.623, 3.255, 0.296], [5.687, 7.943, 2.557], [11.05, 6.502, 5.853], [10.694, 4.746, 2.277], [5.174, 6.619, 6.35], [6.09, 1.421, 9.962], [6.486, 3.793, 2.461], [0.447, 10.637, 6.38], [2.938, 4.659, 3.857]], "N": [[7.644, 7.485, 5.551], [1.05, 10.485, 11.041], [5.093, 10.908, 8.104], [5.061, 1.767, 6.267], [0.753, 2.852, 7.088], [10.073, 8.633, 9.951], [8.726, 9.272, 7.524], [4.186, 10.722, 10.916], [10.577, 1.818, 4.931], [9.333, 6.809, 7.861], [7.572, 10.767, 9.724]], "O": [[7.512, 0.601, 7.125], [6.691, 7.383, 8.117], [1.771, 4.494, 1.946], [7.406, 3.233, 0.064], [5.767, 5.385, 10.418], [10.011, 3.709, 0.037], [9.828, 3.729, 8.417], [5.922, 10.494, 5.409], [0.157, 2.201, 2.228], [6.124, 0.771, 1.141], [6.982, 3.099, 4.826], [9.186, 1.309, 0.357], [2.414, 9.23, 4.708], [7.422, 9.279, 2.952], [9.762, 11.126, 3.028], [2.443, 6.785, 6.097], [1.496, 6.997, 3.747], [4.707, 4.409, 5.658], [2.316, 1.147, 9.663], [4.831, 7.568, 0.349], [8.862, 5.042, 5.456], [3.569, 1.411, 1.705], [7.067, 5.902, 3.45], [0.597, 4.369, 4.712], [6.643, 4.07, 8.362], [8.729, 3.256, 2.288], [9.665, 6.658, 3.698], [4.283, 5.511, 8.217], [1.088, 0.141, 3.759], [2.777, 11.024, 6.72], [10.327, 8.74, 1.123], [10.548, 9.119, 5.078], [1.366, 7.756, 10.817], [2.279, 2.432, 5.032], [9.417, 6.298, 0.365], [0.364, 8.509, 7.649], [7.711, 8.336, 0.275], [4.12, 7.169, 4.183], [4.534, 10.207, 2.497], [4.704, 2.784, 3.723], [3.182, 5.525, 10.711], [0.721, 5.497, 7.946], [4.422, 3.207, 9.536], [4.718, 5.284, 1.735], [9.889, 0.412, 8.175], [2.693, 9.747, 8.997], [4.079, 8.497, 7.407], [1.116, 3.485, 9.606]], "Si": [[8.416, 10.809, 8.29], [5.259, 4.549, 9.068], [0.314, 3.973, 8.272], [8.851, 2.835, 0.726], [10.034, 8.3, 8.305], [8.282, 6.255, 4.492], [5.408, 3.01, 5.207], [0.347, 8.969, 10.915], [9.248, 7.863, 0.143], [3.685, 10.043, 7.694], [5.864, 0.339, 6.688], [4.546, 5.976, 0.266], [2.647, 7.648, 4.729], [2.592, 10.786, 10.3], [10.924, 1.131, 3.364], [4.562, 0.179, 1.301], [8.011, 7.66, 7.202], [0.731, 2.861, 5.395]]}}, "structure_relaxed_by_dft": {"cubic_cell_side_angstrom": 11.1, "positions_angstrom": {"La": [[2.299, 6.885, 8.769], [8.357, 5.173, 9.53], [5.788, 8.927, 9.709], [8.133, 10.594, 1.202], [8.836, 2.901, 6.211], [0.52, 9.146, 3.052], [8.196, 9.93, 4.866], [3.522, 0.46, 4.205], [11.007, 1.324, 10.344], [2.993, 2.214, 7.712], [2.607, 3.188, 0.349], [5.697, 7.927, 2.514], [11.012, 6.495, 5.813], [10.617, 4.958, 2.161], [5.183, 6.605, 6.315], [6.266, 1.525, 9.93], [6.453, 3.74, 2.48], [0.389, 10.645, 6.425], [2.948, 4.67, 3.834]], "N": [[7.608, 7.509, 5.515], [1.142, 10.254, 0.063], [5.041, 10.905, 8.115], [5.008, 1.856, 6.371], [0.628, 2.713, 6.972], [9.964, 8.623, 9.963], [8.713, 9.271, 7.486], [4.268, 10.641, 10.948], [10.582, 1.917, 4.632], [9.359, 6.817, 7.798], [7.494, 10.635, 9.728]], "O": [[7.493, 0.672, 7.205], [6.73, 7.3, 8.116], [1.694, 4.415, 1.985], [7.312, 3.492, 0.135], [5.671, 5.449, 10.283], [9.985, 3.771, 11.086], [9.725, 3.742, 8.329], [5.922, 10.574, 5.427], [0.176, 1.881, 1.73], [6.144, 0.924, 1.194], [7.008, 2.939, 4.818], [8.825, 1.449, 0.152], [2.444, 9.24, 4.677], [7.394, 9.308, 2.96], [9.763, 11.055, 2.91], [2.436, 6.782, 6.051], [1.509, 7.011, 3.682], [4.859, 4.482, 5.456], [2.307, 1.026, 9.753], [4.692, 7.519, 0.394], [8.784, 5.06, 5.44], [3.548, 1.421, 1.703], [7.029, 5.911, 3.403], [0.618, 4.433, 4.709], [6.607, 3.935, 8.392], [8.773, 3.311, 2.272], [9.627, 6.663, 3.669], [4.213, 5.313, 8.064], [1.169, 0.2, 3.608], [2.692, 10.937, 6.799], [10.258, 8.605, 1.177], [10.527, 9.15, 5.061], [1.228, 7.514, 10.73], [2.315, 2.492, 4.984], [9.249, 6.269, 0.371], [0.405, 8.543, 7.705], [7.581, 8.315, 0.358], [4.137, 7.167, 4.152], [4.628, 10.23, 2.547], [4.719, 2.669, 3.734], [3.106, 5.454, 10.618], [0.755, 5.35, 7.854], [4.4, 3.126, 9.583], [4.633, 5.134, 1.67], [9.88, 0.385, 8.31], [2.79, 9.587, 9.086], [4.119, 8.453, 7.393], [1.101, 3.295, 9.496]], "Si": [[8.393, 10.762, 8.328], [5.198, 4.465, 9.023], [0.265, 3.839, 8.193], [8.774, 2.978, 0.681], [10.009, 8.306, 8.304], [8.231, 6.27, 4.459], [5.423, 2.975, 5.203], [0.326, 8.81, 10.913], [9.12, 7.844, 0.186], [3.674, 9.983, 7.726], [5.835, 0.423, 6.74], [4.457, 5.923, 0.243], [2.659, 7.652, 4.684], [2.653, 10.632, 10.39], [10.944, 1.121, 3.137], [4.617, 0.238, 1.334], [8.014, 7.653, 7.16], [0.744, 2.878, 5.287]]}}, "run_times": ["melt and quench on the learned potential PET-MAD-S 1.6 (with VASP's single points, to correct its pressure), 6 runs (96 to 101 atoms): 4,103 to 12,357 s each on 4 vCPUs (AMD EPYC, Intel Xeon).", "r²SCAN+rVV10 relaxation in VASP, 6 runs (96 to 101 atoms): 315 to 2,184 s each on 16 vCPUs (AMD EPYC, Intel Xeon).", "r²SCAN response to a field in VASP, 4 runs (96 to 101 atoms): 2,223 to 3,760 s each on 16 vCPUs (AMD EPYC).", "r²SCAN+rVV10 force constants in VASP, 4 runs (96 to 101 atoms): 506 to 1,362 s each on 16 vCPUs (AMD EPYC, Intel Xeon).", "r²SCAN+rVV10 elastic constants in VASP, 6 runs (96 to 101 atoms): 911 to 1,665 s each on 16 vCPUs (AMD EPYC, Intel Xeon).", "HSE06 levels in VASP, 4 runs (96 to 101 atoms): 302 to 423 s each on 16 vCPUs (AMD EPYC, Intel Xeon).", "r²SCAN optical spectrum in VASP, 4 runs (96 to 101 atoms): 586 to 985 s each on 16 vCPUs (AMD EPYC, Intel Xeon)."]}